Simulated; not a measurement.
{"formula": "NiTa2O6", "space_group": "P4_2/mnm", "property": "sound speeds, the Debye temperature, and rough estimates of the thermal conductivity", "method": {"name": "Christoffel's equation for sound, starting from the crystal as relaxed in vdW-DF-cx", "program": "VASP 6.6.1", "run_in": "vdW-DF-cx", "by_quantity": ["Debye temperature, longitudinal speed of sound, transverse speed of sound: vdW-DF-cx, from the elastic constants"], "in_general": "The elastic constants, from strained cells in the ground state's own method, give the speeds and the Debye temperature. Cahill's model gives the conductivity of a glass, and Slack's formula a rough one for the crystal, with no scattering calculated and the anharmonicity guessed from Poisson's ratio. In our test on 51 measured crystals, with r²SCAN's elastic constants, Slack's was typically off by a factor of 2.6, either way. The ground state's own program gives the stresses. Our own scripts fit the elastic constants to them, and apply the published formulas."}, "structure": {"cell": {"a": 4.733, "c": 9.041}, "sites": [["Ni", "2a", 0, 0, 0], ["Ta", "4e", 0, 0, 0.331], ["O", "4f", 0.3075, 0.3075, 0], ["O", "8j", 0.2973, 0.2973, 0.3277]], "relaxed_in": "vdW-DF-cx", "starting_structure": "a measured one from the Crystallography Open Database"}, "values": {"longitudinal_sound_speed_of_a_polycrystal_in_km/s": 6.09, "shear_sound_speed_of_a_polycrystal_in_km/s": 3.17, "Debye_mean_of_the_sound_speeds_in_km/s": 3.46, "highest_sound_speed_in_any_direction_in_km/s": 6.83, "lowest_sound_speed_in_any_direction_in_km/s": 2.07, "acoustic_impedance_of_a_polycrystal_in_MRayl": 51.6, "Debye_temperature_from_the_elastic_constants_in_K": 460, "least_lattice_thermal_conductivity_at_300_K_by_Cahill's_model_in_W/(m_K)": 1.16, "lattice_thermal_conductivity_at_300_K_by_Slack's_formula_in_W/(m_K)": 5.4}, "notes_on_the_results": {"notes": ["Sound, from the elastic constants by VASP's vdW-DF-cx: in a polycrystal 6.09 km/s lengthwise and 3.17 in shear, from a bulk modulus of 200 GPa, a shear modulus of 85.3 GPa and a density of 8.47 g/cm³. Its acoustic impedance is 51.6 MRayl.", "The three waves' speeds in km/s are 5.38, 4.68 and 3.18 along a; 6.60, 3.18 and 3.18 along c. Over all directions they range from 2.07 to 6.83.", "Debye temperature: 460 K, from a mean speed of 3.46 km/s, which is over the single crystal's directions and weights the slowest waves most.", "Cahill's model gives 1.16 W/(m K) at 300 K for the conductivity that its lattice would have as a glass, which is roughly the least that it could have.", "Slack's formula gives 5.4 W/(m K) at 300 K, for 18 atoms in the primitive cell and a Grüneisen parameter of 1.86, which is only guessed from Poisson's ratio, 0.31. No scattering of phonons was calculated."]}, "run_times": {"this_calculation": ["The learned potential PET-OMat, finite-difference Hessian to precondition DFT's relaxation, 7 runs (36 atoms): 11 to 14 s each on 4 vCPUs (Intel Xeon), summing to 90 s.", "VASP, vdW-DF-cx relaxation in a fixed cell for the elastic constants, 7 runs (36 atoms, 54 k-points, spin-polarised): from 29 min (5 steps) to 63 min (6 steps) on 32 vCPUs, summing to 5.2 h.", "Together these used 166 vCPU-hours."]}}